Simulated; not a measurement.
{"material": "amorphous Si₉₁B₉ oxide", "nominal_atomic_percent": {"B": 3.05, "O": 66.16, "Si": 30.8}, "how_its_cells_were_made": "The learned potential PET-MAD-S 1.6 cooled 6 melts of about 100 atoms (starting temperature 4500 K) at 120 K/ps, with its pressure corrected to DFT's, to 45% of their starting temperature, and then to 300 K in a few ps. VASP, in r²SCAN+rVV10 without spin, then relaxed each glass's atoms and volume at 0 K. Springs kept the hot anions from pairing. So fast a quench leaves more disorder than a real glass has, and the composition may really crystallise or unmix.", "cell": "Number 3 of 6. One cell's values scatter about the glass's.", "atoms_in_the_cell": {"B": 4, "O": 66, "Si": 30}, "structure": {"method": "A learned potential's quench, last relaxed in r²SCAN+rVV10 by our DFT code.", "cubic_cell_side_angstrom": 11.359, "positions_angstrom": {"B": [[3.87, 2.53, 5.44], [2.91, 5.73, 1.29], [7.95, 6.63, 6.54], [5.43, 8.13, 9.79]], "O": [[1.96, 9.05, 0.08], [7.9, 1.86, 10.11], [10.17, 0.65, 10.66], [3.99, 10.13, 1.24], [2.92, 4.63, 2.12], [1.53, 2.95, 9.22], [0.41, 8.9, 2.36], [6.19, 4.91, 8.94], [4.55, 0.1, 7.66], [6.36, 11.17, 9.42], [8.45, 6.04, 9.57], [0.54, 9.59, 4.92], [9.61, 9.12, 3.93], [9.71, 9.87, 9.09], [2.03, 0.28, 0.32], [3.64, 4.53, 9.55], [2.81, 2.78, 0.12], [7.13, 9.34, 4.54], [5.64, 5.7, 2.64], [6.26, 8.66, 10.75], [3.48, 3.49, 4.56], [5.28, 4.64, 0.15], [8.53, 0.48, 7.91], [8.89, 9.61, 6.51], [10.83, 9.73, 0.13], [7.11, 8.99, 1.88], [8.19, 5.3, 6.96], [10.78, 2.54, 4.04], [1.09, 8.79, 7.36], [0.2, 5.05, 10.07], [1.12, 1.96, 2.09], [1.36, 6.1, 6.67], [3.97, 1.21, 5.05], [2.29, 5.69, 0.09], [3.06, 10.58, 3.7], [7.13, 7.18, 7.53], [7.06, 6.32, 0.5], [4.16, 2.77, 6.75], [10.2, 2.95, 9.59], [8.45, 7.25, 5.45], [8.25, 10.4, 11.3], [10.65, 6.74, 7.56], [3.51, 6.09, 4.16], [9.46, 5.34, 0.46], [0.22, 7.21, 0.27], [2.27, 10.85, 6.31], [11.01, 10.97, 7.06], [1.47, 7.11, 9.25], [1.16, 4.57, 3.93], [4.01, 2.02, 9.26], [9.99, 4.54, 2.77], [3.54, 6.89, 1.67], [9.49, 2.72, 0.79], [3.71, 1.23, 2.1], [8.78, 7.97, 11.36], [7.5, 4.09, 1.75], [5.09, 8.19, 3.41], [11.23, 4.08, 7.57], [5.6, 10.81, 3.09], [10.95, 11.33, 3.14], [6.35, 1.98, 7.97], [1.45, 1.15, 4.57], [4.89, 6.88, 9.94], [3.74, 10.57, 10.03], [10.49, 5.02, 5.3], [5.1, 8.91, 8.71]], "Si": [[0.36, 1.38, 3.41], [9.42, 2.06, 10.66], [6.25, 9.32, 3.2], [8.5, 6.41, 11.13], [4.11, 11.07, 2.55], [0.52, 8.72, 0.75], [4.75, 1.72, 7.85], [2.98, 3.08, 9.9], [4.47, 6.77, 3.02], [1.07, 6.29, 10.59], [7.53, 9.0, 0.32], [2.41, 1.62, 1.16], [7.31, 1.02, 8.85], [2.76, 4.68, 3.76], [7.43, 5.76, 8.36], [0.85, 10.07, 6.43], [10.96, 4.16, 4.01], [2.71, 0.22, 4.94], [9.52, 10.58, 7.64], [2.93, 10.33, 0.03], [9.73, 10.46, 10.61], [9.12, 4.14, 1.48], [0.13, 3.75, 9.12], [0.86, 7.26, 7.76], [8.55, 8.85, 5.12], [6.34, 5.13, 1.3], [4.94, 10.52, 8.94], [11.19, 5.42, 6.69], [5.0, 5.27, 10.01], [11.06, 9.74, 3.55]]}}, "density": {"method": "The volume that VASP's r²SCAN+rVV10 gave after the learned potential's quench.", "known_error": "It was 4% from the measured density (root mean square) in 45 oxide glasses and dense films.", "g_per_cm3": 2.2}, "thermal_conductivity": {"method": "Calculated by the harmonic theory of Allen and Feldman, in r²SCAN+rVV10 without spin, by our plane-wave PAW DFT code. That relaxed the cell's atoms again at its volume, to 0.003 eV/Å, and found its force constants by perturbation theory, at 500 eV and Γ. They were interpolated to 4×4×4 wavevectors, with the long-ranged forces of the Born charges. A mode's diffusivity sums its couplings to the others by the heat flux, and we gave that sum's delta function a Gaussian's standard deviation of 1.6 meV, which is four spacings of the lower half of the modes. The modes have Bose–Einstein statistics, and the structure is frozen at every temperature. Anharmonicity, the long free paths of sound waves, any electrons' heat and a film's interfaces are left out.", "known_error": "It usually reads low, and it failed its check on films. For about 55 bulk oxide glasses at room temperature, it gave a median 0.8 of the measured value, and 0.65 to 1.1 for eight in ten. About a quarter of those were measured as diffusivities, which we multiplied by our own heat capacities. For 19 oxide and nitride films the median was 0.8 too, but that range was 0.5 to 1.6, and it predicted the changes between one laboratory's films no better than assuming none. In–Zn and In–Ga–Zn oxides read 0.45 to 0.75, and no oxide of Hf or Zr could be checked. Other temperatures are nearly unchecked, and the cold values can be much lower still, as Si₃N₄'s was at 100 K.", "at_300_k_w_per_m_k": 0.839, "along_x_y_and_z_at_300_k_w_per_m_k": [0.75, 0.802, 0.965], "by_temperature_w_per_m_k": {"100 K": 0.419, "150 K": 0.579, "200 K": 0.692, "250 K": 0.775, "300 K": 0.839, "400 K": 0.928, "500 K": 0.985, "600 K": 1.02}}, "dielectric_response": {"method": "Perturbation theory in r²SCAN+rVV10 by our DFT code, on a shifted 2×2×2 mesh, with the ions' part from the harmonic modes at Γ. One soft mode can dominate that part in a cell.", "known_error": "These weren't themselves checked against measurements. In 356 oxide cells both constants were a median 2% above those of a method in VASP, whose static constant erred by about 25% against measured oxides. That one was 1.6 to 1.8 times too high for five of nine films with much La or Zr, and only 0.4 to 0.6 of the four highest measured constants, those of Nb₂O₅, SrTa₂O₆, LaLuO₃ and a bismuth borate.", "electronic_dielectric_constant": 2.14, "static_dielectric_constant": 3.71, "mean_born_charges_e": {"B": 2.15, "O": -1.57, "Si": 3.18}}, "run_times": ["r²SCAN+rVV10 relaxation, perturbation theory with a field and Allen–Feldman sums in our DFT code (100 atoms): 399 s on 16 vCPUs (AMD EPYC)."]}